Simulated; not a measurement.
{"formula": "MnGeO4", "space_group": "Cmmm", "property": "Raman spectrum", "method": {"name": "harmonic modes at Γ, from force constants by displacements in r²SCAN+U, and Raman tensors by perturbation theory in PBEsol, with Placzek's formula for a powder's areas at 532 nm and 300 K, off resonance", "program": "The DFT code, with our own scripts for the modes, their symmetries and their areas", "known_error": "In our tests on 11 magnets with a gap, ten of them with a U, half of 62 measured Raman lines were met within 1.2%, and nine in ten within 3.8%."}, "notes": ["Strongest means of largest area. Widths aren't calculated, and a narrow line may stand taller.", "At third order the DFT code takes a magnet only in a GGA without a U, whose gap is usually far too narrow, and the response may then be several times too large.", "Only a few kinds of bond are examined in naming a mode's motion, so it may also stretch others.", "Scattering by magnons is left out.", "The remaining notes are on the crystal's structure and ground state.", "In our tests on oxides, the gap in r²SCAN with a U missed measured ones by 0.5 eV on average, and was about as often too wide as too narrow.", "r²SCAN+U can choose the wrong magnetic order, or give one to a crystal that really has none."], "caution": "Some of these results are doubtful; see the notes after them.", "values": {"lines_allowed_by_symmetry": 6, "strongest_line_cm-1": null, "strongest_line_percent_of_area": null, "strongest_line_efficiency_1e-9_per_cm_per_sr": null, "total_efficiency_1e-9_per_cm_per_sr": null, "lines": [{"frequency_cm-1": 143, "symmetry": "B1g", "area_percent_of_strongest": null, "kinetic_energy_and_motion": "O 100%"}, {"frequency_cm-1": 445, "symmetry": "B1g", "area_percent_of_strongest": null, "kinetic_energy_and_motion": "O 100%"}, {"frequency_cm-1": 512, "symmetry": "B2g", "area_percent_of_strongest": null, "kinetic_energy_and_motion": "O 100%; stretches Ge–O"}, {"frequency_cm-1": 556, "symmetry": "B3g", "area_percent_of_strongest": null, "kinetic_energy_and_motion": "O 100%; stretches Mn–O"}, {"frequency_cm-1": 689, "symmetry": "Ag", "area_percent_of_strongest": null, "kinetic_energy_and_motion": "O 100%; stretches Ge–O and Mn–O"}, {"frequency_cm-1": 828, "symmetry": "Ag", "area_percent_of_strongest": null, "kinetic_energy_and_motion": "O 100%; stretches Mn–O and Ge–O"}], "optical_modes_by_where_symmetry_allows_them": {"Raman": "2Ag + 2B1g + B2g + B3g", "infrared": "3B1u + 3B2u + 3B3u"}, "mean_electronic_permittivity_in_PBEsol": null}, "structure": {"cell": {"a": 6.216, "b": 6.245, "c": 2.875}, "sites": [["Mn", "2a", 0, 0, 0], ["Ge", "2c", 0.5, 0, 0.5], ["O", "4g", 0.3064, 0, 0], ["O", "4j", 0, 0.1948, 0.5]], "relaxed_in": "r²SCAN+U (U = 1.7 eV on Mn)", "starting_structure": "a guess, made by putting other elements into another crystal's structure, and relaxing or resizing it with learned potentials"}, "ground_state": {"method": "r²SCAN+U", "program": "dft", "energy_above_hull_meV_per_atom": 0, "magnetic_order": "antiferromagnetic"}, "notes_on_the_results": {"notes": ["The program's own bound on the numerical error of the Raman tensors, in PBEsol, stayed over a quarter of their largest entry on the meshes that were tried. That happens where the bands are light and the gap is narrow, and here the gap on the k-mesh is about 0.3 eV. So the lines' areas, the permittivity and any longitudinal frequency are unsettled, and nothing that rests on them counts as a value.", "By the unsettled areas, the line of largest area, at 689 cm⁻¹ and of symmetry Ag, has an efficiency of 803 × 10⁻⁹ per cm and steradian, and 45% of the area of all the lines. Together, they have 1779 × 10⁻⁹ per cm and steradian.", "In the vibration at 689 cm⁻¹, with the largest move of an atom taken as 0.1 Å, the first-order changes of length include −0.04 to +0.10 Å for Ge–O (1.87 to 1.91 Å long, and changing most at 1.91) and −0.06 to +0.07 Å for Mn–O (1.88 to 1.90 Å long).", "For the three strongest lines by the unsettled areas, the sites with at least 15% of the kinetic energy are: O2 (68%) and O1 (32%) in the Ag line at 689 cm⁻¹; O1 (68%) and O2 (32%) in the Ag line at 828 cm⁻¹; O1 (100%) in the B2g line at 512 cm⁻¹. An element's sites are numbered in the structure's order.", "The Raman tensors hadn't settled with the k-points and the real-space grids. The DFT code bounds their error by 70% of the largest entry, and a strength goes as their square.", "With a least direct gap of only 0.42 eV in PBEsol, the Raman strengths are rough, and in our test a gap of 1.2 eV gave ZnO the wrong strongest line. They grow fast as a gap narrows, so any error in the gap shows in them, and a laser of 2.33 eV that is near the real gap, or above it, gives other strengths, by resonance.", "A separate calculation of its harmonic spectrum, by frozen waves, found no imaginary mode at its own wavevectors."]}, "run_times": {"this_property": ["r²SCAN+U finite-difference Γ-point phonons with their ground state (12 atoms, 192 k-points, spin-polarised): 1.7 min on 16 vCPUs (AMD EPYC).", "PBEsol single point, 2 runs (12 atoms, spin-polarised): 8 s (84 k-points) and 17 s (330 k-points) on 4 vCPUs (Intel Xeon).", "PBEsol DFPT Raman tensors and χ⁽²⁾ with their ground state, 2 runs (12 atoms, 504-point k-mesh for the field's response in a reduced basis, spin-polarised): 13 min (128 k-points) and 14 min (275 k-points) on 16 vCPUs (Intel Xeon).", "PBEsol single point with band energies (12 atoms, 330 k-points, bands at 196 k-points, spin-polarised): 14 s on 16 vCPUs (Intel Xeon).", "PBEsol single point with band energies (12 atoms, 330 k-points, bands at 8 k-points, spin-polarised): 15 s on 4 vCPUs (Intel Xeon).", "Together these used 7.6 vCPU-hours."]}}